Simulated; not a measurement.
{"molecule": "In(NCO)", "what": "The cross section and rate for the ionisation of (isocyanato)indium by electrons, with its polarisability, in the gas", "formula": "CInNO", "ligands": {"NCO": "isocyanato"}, "about": "Each species is calculated as one molecule in vacuum, in its lowest form found. Molecules are chosen to fill series, and some have never been made.", "series": ["The ions of M(NCO), in the gas", "The ions of InX, in the gas", "The ions of InMeₙ(NCO), in the gas", "The ions of In(NCO)ₙ, in the gas"], "method": {"structure": "The lowest form found of the neutral, a singlet, from starts that the learned potential OrbMol-v2 proposed. It was relaxed in ωB97X-D3(BJ), in PySCF.", "cross_section": "The binary-encounter-Bethe (BEB) model of Kim and Rudd (Phys. Rev. A 50, 3954), a formula with no fitted constant, on the binding and kinetic energies of Hartree–Fock orbitals from PySCF 2.15.1. Those are in def2-TZVP. The level with the largest share (79%) of the orbital that ωB97X-D3(BJ)'s ion lacks is moved to ωB97M-V's vertical ionisation energy, as is any that lies above that, and the others keep Hartree–Fock's energies, which are often too deep. The rates depend strongly on those levels, so they're rougher than the peak. It's the total over all the ions that a collision gives, but leaves out excitation followed by autoionisation. Orbitals of like energies are listed together. Atoms beyond Ne have that basis uncontracted, and SBKJC core potentials, after Huo and Kim (Chem. Phys. Lett. 319, 576). Ionisation from those cores is left out.", "on_G₀W₀'s_levels": "The same sum, on ωB97X-D3(BJ)'s orbitals in that basis, with their binding energies from PySCF's G₀W₀ (density-fitted, by analytic continuation), and with no level moved. Each estimates a band of the photoelectron spectrum, without spin–orbit coupling, though beyond about 20 eV a real band often breaks up into satellites. Levels that DFT puts deeper than 40 eV only keep DFT's energies, and are marked so. A level's make-up is Löwdin's, in the free atoms' orbitals.", "dipole_and_polarisability": "ωB97M-V without its VV10 term, in PySCF, with all electrons in x2c-TZVPPall and diffuse functions. The polarisability is the electronic part alone, from the dipole in small static fields."}, "checks_against_measurements": ["On 13 measured peak cross sections of main-group molecules (etchants, CO2 and halides of Si, Ga, Ge and Sn), BEB on Hartree–Fock's levels is off by a mean of 1.54 Å² (20.6%), and it misses the limits that were set beforehand (20% in values, 50% in their differences, and 85% of those with the right sign). Its mean signed error is -9.8%, and its largest is 3.71 Å². Its differences between related molecules are 38% off, and 10 of the 11 that are clearly not zero have the right sign. On those 13, BEB on G₀W₀'s levels is off by 22.7%, and misses the limits too. On 7 more (alcohols, oxides of nitrogen and C2H2), which are too few to judge, the two are off by 12.5% and 20.6%, or 16.1% and 19.5% with a rough value for SiMe4.", "The rates, and the cross sections away from the peak, aren't checked.", "On 240 measured photoelectron bands up to 20 eV, of 50 small closed-shell molecules with no metal (matched in order), G₀W₀ is off by a mean of 0.24 eV (1.6%) and at most 1.0 eV, which passes the limit of 3% that was set beforehand. On 58 measured first bands of closed shells, many with heavy atoms, G₀W₀ is off by a mean of 0.15 eV (1.3%) and at most 0.5 eV, which passes the limit of 3% that was set beforehand. Radicals' aren't checked.", "On 16 measured polarisabilities (of hydrides, halides, three metallocenes and OsO4), ωB97M-V is off by a mean of 0.31 Å³ (3.6%), which passes the limit of 6% that was set beforehand, as do its trends. It had no case like this one, so this counts as unchecked."], "vertical_ionisation_energy_eV": {"ωB97M-V": 9.66, "PBE0-D3(BJ)": 9.46, "r²SCAN-D4": 9.37, "B2GP-PLYP-D3(BJ)": 9.7, "CCSD(T)": 9.72}, "Hartree–Fock_orbitals_[binding_eV,kinetic_eV,electrons]": [[9.5, 24.1, 2, "moved to the ionisation energy"], [11.1, 48.8, 2], [11.4, 46.4, 2], [16.5, 46.8, 4], [17.5, 51.7, 2], [19.2, 67.9, 2], [28.3, 122.2, 10], [32.7, 60.0, 2], [38.6, 74.5, 2], [97.8, 89.5, 6], [145.1, 59.8, 2], [309.0, 435.9, 2], [422.8, 601.9, 2], [559.7, 794.4, 2]], "BEB_cross_section_Å²": {"10 eV": 0.0565, "12 eV": 0.513, "15 eV": 1.45, "20 eV": 2.95, "30 eV": 5.23, "50 eV": 7.45, "70 eV": 8.13, "100 eV": 8.17, "200 eV": 6.92, "500 eV": 4.35, "1000 eV": 2.72}, "its_peak": {"eV": 85, "Å²": 8.23}, "BEB_rate_coefficient_for_Maxwellian_electrons_m³_per_s": {"kT = 2 eV": {"value": 2.5e-16, "with_the_methods'_highest_and_lowest_ionisation_energies": [2.4e-16, 2.9e-16]}, "kT = 3 eV": {"value": 1.9e-15, "with_the_methods'_highest_and_lowest_ionisation_energies": [1.8e-15, 2e-15]}, "kT = 5 eV": {"value": 1.1e-14, "with_the_methods'_highest_and_lowest_ionisation_energies": [1.1e-14, 1.2e-14]}, "kT = 10 eV": {"value": 5.5e-14, "with_the_methods'_highest_and_lowest_ionisation_energies": [5.5e-14, 5.7e-14]}}, "on_G₀W₀'s_levels": {"G₀W₀_levels_[binding_eV,kinetic_eV,electrons,make-up]": [[9.7, 36.3, 2, "44% In 5s, 26% N 2p"], [10.2, 52.1, 2, "56% N 2p, 38% O 2p"], [10.8, 43.1, 2, "37% N 2p, 27% In 5s"], [14.8, 46.6, 4, "41% O 2p, 36% C 2p"], [15.6, 54.1, 2, "33% O 2p, 31% N 2p"], [16.7, 63.9, 2, "38% O 2p"], [25.1, 120.7, 10, "99% In 4d"], [27.5, 61.6, 2, "45% N 2s, 26% C 2p"], [32.7, 75.7, 2, "56% O 2s"], [85.4, 89.8, 6, "100% In 4p", "DFT's"], [128.6, 60.5, 2, "100% In 4s", "DFT's"], [282.2, 435.2, 2, "99% C 1s", "DFT's"], [391.5, 601.3, 2, "100% N 1s", "DFT's"], [523.1, 793.7, 2, "100% O 1s", "DFT's"]], "BEB_cross_section_Å²": {"10 eV": 0.0339, "12 eV": 0.581, "15 eV": 1.52, "20 eV": 3.34, "30 eV": 5.91, "50 eV": 8.42, "70 eV": 9.16, "100 eV": 9.2, "200 eV": 7.78, "500 eV": 4.87, "1000 eV": 3.05}, "its_peak": {"eV": 84, "Å²": 9.26}, "BEB_rate_coefficient_for_Maxwellian_electrons_m³_per_s": {"kT = 2 eV": 2.7e-16, "kT = 3 eV": 2.1e-15, "kT = 5 eV": 1.2e-14, "kT = 10 eV": 6.2e-14}, "agreement": "Its first level, at 9.73 eV, is 1% above ωB97M-V's vertical ionisation energy. Its peak is 12% above that on Hartree–Fock's levels, and its rate at kT = 3 eV is 9% above theirs."}, "in_ωB97M-V": {"dipole_moment_D": 4.51, "mean_polarisability_Å³": 9.57}, "atoms_in_ωB97X-D3(BJ)_Å": "In 0.000 0.000 0.000; O 3.428 -2.356 -1.137; C 2.451 -1.700 -1.118; N 1.454 -1.033 -1.125", "run_times": ["ωB97X-D3(BJ) relaxations of a neutral species, with its vibrations, and its single points in four functionals and with spin–orbit coupling, and its ions at that structure, its Hartree–Fock orbitals and its dipole in small fields, in PySCF (4 atoms): 264 s on 4 vCPUs (Intel Xeon).", "ωB97X-D3(BJ) single points of a neutral and its cation, with the neutral's Hartree–Fock orbitals and G0W0 levels, in PySCF (4 atoms): 33 s on 4 vCPUs (AMD EPYC)."]}